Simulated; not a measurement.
{"formula": "Al2CS", "space_group": "P-4m2", "property": "point defect", "of": {"defect": "S on Al's site"}, "method": {"name": "r²SCAN supercell at one k-point, searched from several starting structures in PBEsol, corrected for its size, and set against HSE06's band edges", "program": "VASP 6.6.1, with our DFT code for the band edges and the permittivity, and pydefect 0.10.1 for the correction"}, "notes": ["Charges from +3 to −1 were calculated, in a supercell of 64 atoms whose images lie 10.3 Å apart. There, at one mean-value k-point, away from Γ, VASP relaxed 19 defect structures with PBEsol, and then, with r²SCAN, the best at each charge that the defect held. A relaxation stops, often at its first step in the second functional, once it is predicted to gain under 4 meV more in the first or 8 meV in the second, and that gain is counted. One that runs out of steps may have up to 50 meV left. The size correction (after Kumagai and Oba) uses a static permittivity of 9.4 to 11.0 by axis.", "Only the nearest neighbours are listed, so longer bonds may be left out."], "caution": "Some of these results are doubtful; see the notes after them.", "values": {"stable_charges": null, "transition_levels": null, "formation_energy_with_fermi_level_at_valence_band_top_eV": null, "formation_energy_with_fermi_level_in_mid_gap_eV": null}, "structure": {"cell": {"a": 3.443, "c": 5.131}, "sites": [["Al", "2g", 0, 0.5, 0.1885], ["C", "1a", 0, 0, 0], ["S", "1c", 0.5, 0.5, 0.5]], "relaxed_in": "r²SCAN", "starting_structure": "a calculated one from the Open Quantum Materials Database"}, "ground_state": {"method": "r²SCAN", "program": "our DFT code", "energy_above_hull_meV_per_atom": 48, "magnetic_order": "none"}, "notes_on_the_results": {"notes": ["The band edges are HSE06's, by our DFT code, 1.2 eV apart. Aligned by the mean electrostatic potential, HSE06's valence-band top lies 0.46 eV below r²SCAN's, and its conduction-band bottom 0.08 eV below r²SCAN's, whose gap is 0.80 eV with the supercell's settings. Unless it is said below, a deep level stays put while those edges move, so its depth changes by that edge's shift.", "The defect's levels aren't settled, since at a charge of +1 a run didn't finish or didn't settle.", "The study goes on without counting those runs of the defect, so none of the numbers below is settled. As the Fermi level rises through the gap, the defect's charge goes from +1 to 0. (+1/0) lies 0.97 eV above the valence-band top and 0.22 eV below the conduction-band bottom.", "At a charge of +1, it has 2 C at 1.73 Å, where Al had 2 C at 1.97 Å and 2 S at 2.35 Å (of which 2 S are now 2.58 to 3.17 Å away), and lies 0.8 Å off the site. At a charge of 0, with one unpaired electron and 54% of the atoms' spin on two S, it has 2 C at 1.81 Å, where Al had 2 C at 1.97 Å and 2 S at 2.35 Å (of which 2 S are now 2.70 to 3.07 Å away), and lies 0.7 Å off the site.", "Formation energy, not settled: 4.85 eV with the Fermi level in mid-gap (4.26 eV at the valence-band top and 5.23 eV at the conduction-band bottom), under the conditions of growth that favour the defect most, with chemical potentials, counted from the elements at 0 K, of −2.01 eV for S and −0.39 eV for Al, in equilibrium with elemental C, solid Al₄C₃ from the Materials Project and solid Al₄CS₄ from our own calculations. Under the conditions that favour it least, it costs 0.64 eV more. These energies put the crystal 25 meV per atom above its competing phases of other formulas, which is within the functional's error, so it is taken as level with them, which narrows the chemical potentials' range or fixes them.", "At a charge of 0 the defect can capture a hole from the valence-band top, which frees 0.97 eV. Its luminescence isn't settled, since its levels aren't, so these numbers are only for information. The atoms then move, by 1.5 amu^½ Å in mass-weighted distance, and give 0.39 eV to phonons, so the emission peaks at 0.58 eV. Of that relaxation, 0.09 eV is the correction for the cell's size, mostly for the ions' polarisation beyond it. The motion and its forces are only those within the cell. By the forces that set off that motion, the phonons' mean energy is 52 meV, and so the Huang–Rhys factor is 7.4. That makes the band 0.34 eV wide at half its height in the cold, and 0.38 eV at 300 K. The two states' parabolas cross 0.22 eV up, which is the classical barrier to capture without light. Any error in HSE06's gap passes into these energies.", "At a charge of +1 at least one starting structure didn't settle, or rearranged the whole cell, and is left out.", "The remaining notes are on the crystal's structure and ground state.", "The crystal lies 48 meV per atom above another structure of this formula, one from OQMD in space group I-42d.", "At its size, the gap in r²SCAN is typically 20 to 40% too narrow, by our tests, and can be under half the real one."], "on_the_method": {"known_error": "This sort of defect wasn't checked systematically, but donors' levels deeper than 0.1 eV were 0.4 eV from measured ones on average, and anion vacancies' 0.6 eV; formation energies were 0.5 eV off for Schottky and Frenkel pairs, nearly all in halides, and a like calculation of neutral oxygen vacancies was 0.8 eV off."}}, "run_times": {"this_property": ["Our DFT code, r²SCAN single point (4 atoms, 150 k-points): 5 s on 4 vCPUs (Intel Xeon).", "Our DFT code, HSE06 single point with band energies (4 atoms, 256 k-points, bands at 1 k-point): 13 s on 16 vCPUs (Intel Xeon).", "Our DFT code, r²SCAN single point with band energies (4 atoms, 432 k-points, bands at 4 k-points): 8 s on 4 vCPUs (Intel Xeon).", "Our DFT code, r²SCAN DFPT Γ-point phonons, permittivity and Born charges with their ground state (4 atoms, 256 k-points, further k-points of its own for the field's response): 20 s on 4 vCPUs (AMD EPYC).", "pydefect, finite-size charge corrections, 21 runs: 2 to 4 s each on 4 vCPUs, summing to 60 s.", "Its runs, timed or not, include those on the perfect crystal, and any on an element, but not those behind its hull of competing phases."]}}